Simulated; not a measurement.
{"formula": "Ca2Pt3AuSi4", "space_group": "P-4m2", "property": "relaxed structure and formation energy", "method": {"name": "r²SCAN", "program": "dft", "known_error": "On alloys and other crystals with few anions or none in our tests, it missed measured formation enthalpies by 0.05 eV per atom and volumes by 1.5% on average. Its competing phases and elements may have used any of our builds. Put on one zero, their energies agreed within 0.13 meV per atom in nine of ten, but about one magnetic run in fifty ended in another state."}, "notes": ["A learned potential took the relaxation's first steps, and DFT finished it. No distortion of lower symmetry was looked for, except any that an order of spins or orbitals brings, so the crystal may be unstable against one.", "The values with spin–orbit coupling rest on a further run, with no atom moved. All the others leave it out.", "The hull is built from a list of measured and predicted phases of these elements, in the same method. Most of those were relaxed by a learned potential and then loosely by DFT, which in a few left the potential's cell as it was.", "In our tests the cohesive energies of 22 transition metals missed by 0.4 eV per atom on average, and a compound carries its elements' errors in proportion.", "The states at the Fermi level are averaged over about 0.1 eV.", "A label such as Pt1 counts that element's sites, in the structure's order.", "The formation energy is relative to fcc Ca, fcc Pt, fcc Au and diamond Si.", "Our list of phases has no other structure of this formula, so none was compared."], "structure": {"cell": {"a": 4.239, "c": 9.889}, "sites": [["Ca", "2g", 0, 0.5, 0.2551], ["Pt", "1a", 0, 0, 0], ["Pt", "2g", 0, 0.5, 0.6221], ["Au", "1b", 0.5, 0.5, 0], ["Si", "1c", 0.5, 0.5, 0.5], ["Si", "1d", 0, 0, 0.5], ["Si", "2g", 0, 0.5, 0.8644]], "relaxed_in": "r²SCAN", "before_relaxation": {"source": "a calculated one from the Alexandria database", "space_group": "P-4m2", "cell": {"a": 4.264, "c": 9.958}, "sites": [["Ca", "2g", 0, 0.5, 0.2556], ["Pt", "1a", 0, 0, 0], ["Pt", "2g", 0, 0.5, 0.6225], ["Au", "1b", 0.5, 0.5, 0], ["Si", "1c", 0.5, 0.5, 0.5], ["Si", "1d", 0, 0, 0.5], ["Si", "2g", 0, 0.5, 0.8645]]}}, "values": {"formation_energy_eV_per_atom": -0.887, "energy_above_hull_meV_per_atom": 6, "cohesive_energy_eV_per_atom": 5.22, "band_gap_eV": 0.0, "states_at_fermi_level_per_eV_per_atom": 0.36, "unenhanced_sommerfeld_coefficient_mJ_per_K2_per_mol_of_atoms": 0.85, "density_g_per_cm3": 9.11, "volume_Å3_per_atom": 17.77, "magnetic_order": "none", "formation_energy_with_spin_orbit_eV_per_atom": -0.886, "band_gap_with_spin_orbit_eV": 0.0, "states_at_fermi_level_with_spin_orbit_per_eV_per_atom": 0.36, "dimensions_of_bonding": 3, "is_polar": false, "nearest_neighbours_Å": {"Pt–Si": 2.4, "Au–Si": 2.51, "Ca–Si": 3.22}, "neighbours": {"Ca": "8 Si at 3.22 Å, 6 Pt (4 at 3.23 and 2 at 3.30 Å) and 2 Au at 3.30 Å [1 more Si at 3.86 Å]", "Pt1": "4 Si at 2.51 Å, 4 Au at 3.00 Å and 4 Ca at 3.30 Å", "Pt2": "5 Si (1 at 2.40 and 4 at 2.44 Å) and 4 Ca at 3.23 Å", "Au": "4 Si at 2.51 Å, 4 Pt at 3.00 Å and 4 Ca at 3.30 Å", "Si1 and Si2": "4 Pt at 2.44 Å, 4 Si at 3.00 Å and 4 Ca at 3.22 Å", "Si3": "3 Pt (1 at 2.40 and 2 at 2.51 Å), 2 Au at 2.51 Å and 4 Ca at 3.22 Å [1 more Ca at 3.86 Å]"}, "shortest_distances_of_other_pairs_Å": {"Pt–Pt": 3.85}, "lowest_mixture_of_other_formulas": [{"formula": "CaPt2Si2", "space_group": "P4/nmm", "share_of_atoms": 0.5, "formation_energy_eV_per_atom": -1.013, "structure_is_by_analogy": true}, {"formula": "Ca2Pt3Si5", "space_group": "Ibam", "share_of_atoms": 0.333, "formation_energy_eV_per_atom": -0.881, "structure_is_from": "the Materials Project"}, {"formula": "Ca3Au9Si2", "space_group": "Pnnm", "share_of_atoms": 0.093, "formation_energy_eV_per_atom": -0.593, "structure_is_by_analogy": true}, {"formula": "Ca2Au6Si3", "space_group": "P-62m", "share_of_atoms": 0.073, "formation_energy_eV_per_atom": -0.515, "structure_is_from": "Alexandria"}], "energy_above_that_mixture_meV_per_atom": 6}, "notes_on_the_results": {"notes": ["No lower state came from starting with parallel spins."]}, "run_times": {"relaxation_and_ground_state": ["The learned potential PET-MAD, first guess at the structure, which DFT may not use (10 atoms): 11 s on 4 vCPUs (AMD EPYC).", "r²SCAN single point, 5 runs (10 atoms): from 11 s (196 k-points, light settings) to 27 s (486 k-points) on 4 vCPUs (AMD EPYC), summing to 97 s.", "r²SCAN relaxation (10 atoms, 216 k-points, 4 steps): 27 s on 4 vCPUs (AMD EPYC).", "r²SCAN single point with band energies (10 atoms, 256 k-points, bands at 126 k-points): 14 s on 16 vCPUs (AMD EPYC).", "r²SCAN single point with density of states (10 atoms, 147 k-points, 1,176-point k-mesh for the density of states): 24 s on 4 vCPUs (AMD EPYC).", "r²SCAN+SOC single point with density of states (10 atoms, 147 k-points, 1,176-point k-mesh for the density of states): 31 s on 16 vCPUs (AMD EPYC).", "Together these used 23 vCPU-minutes."]}}